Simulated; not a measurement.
{"formula": "C17H11Cl2N3Zn", "space_group": "P-1", "property": "effective masses", "method": {"name": "r²SCAN+rVV10 without spin–orbit coupling or phonons, as the bare bands' conductivity masses, averaged over each edge's carriers at 300 K", "program": "The DFT code and BoltzTraP2 26.3.1"}, "notes": ["A carrier's mass is the harmonic mean over directions.", "The distance to the next band is the least at one k-point, among the states within 0.1 eV of the edge.", "A density-of-states mass gives the effective density of states at 300 K, and can lie under the conductivity mass where a band isn't parabolic.", "Values are capped at 50 mₑ. A heavier mass is only rough, and the interpolation's noise can make it far too light.", "Coordinates of k are in the reciprocal axes of the conventional cell."], "caution": "Some of these results are doubtful; see the notes after them.", "values": {"electron_mass_mₑ": 2.2, "electron_masses_by_direction_mₑ": {"along [01−1]": 0.76, "at 17° from [110]": 38, "at 15° from [1−10]": "over 50"}, "electron_density_of_states_mass_mₑ": 6.4, "effective_density_of_conduction_states_at_300_K_per_cm3": 4e+20, "conduction_bottom_at": "near k = (0.23, 0.42, 0.45)", "distance_to_the_next_conduction_band_eV": 0.25, "hole_mass_mₑ": 9.3, "hole_masses_by_direction_mₑ": {"at 6° from a": 3.9, "at 24° from the normal to the ac plane": 24, "at 9° from [1−1−1]": 45}, "hole_density_of_states_mass_mₑ": 6.4, "effective_density_of_valence_states_at_300_K_per_cm3": 4e+20, "valence_top_at": "zone-boundary point k = (0.5, 0.5, 0.5)", "distance_to_the_next_valence_band_eV": 0.24}, "structure": {"cell": {"a": 7.911, "b": 8.242, "c": 12.808, "alpha": 74, "beta": 80.71, "gamma": 67.87}, "sites": [["Zn", "2i", 0.0844, 0.0204, 0.1628], ["C", "2i", 0.0513, 0.6585, 0.7596], ["C", "2i", 0.0738, 0.376, 0.1455], ["C", "2i", 0.1114, 0.5346, 0.1129], ["C", "2i", 0.1165, 0.0586, 0.5881], ["C", "2i", 0.1364, 0.8784, 0.6295], ["C", "2i", 0.1767, 0.5199, 0.7109], ["C", "2i", 0.2105, 0.2862, 0.4479], ["C", "2i", 0.2188, 0.106, 0.4937], ["C", "2i", 0.2421, 0.5509, 0.0281], ["C", "2i", 0.2614, 0.7473, 0.5733], ["C", "2i", 0.282, 0.5636, 0.6197], ["C", "2i", 0.2868, 0.2537, 0.0153], ["C", "2i", 0.3142, 0.327, 0.3555], ["C", "2i", 0.3325, 0.408, 0.9791], ["C", "2i", 0.3397, 0.9651, 0.4419], ["C", "2i", 0.431, 0.1892, 0.3035], ["C", "2i", 0.4441, 0.0136, 0.3452], ["N", "2i", 0.0369, 0.8291, 0.7216], ["N", "2i", 0.1594, 0.239, 0.0956], ["N", "2i", 0.3592, 0.7909, 0.4819], ["H", "2i", 0.022, 0.1599, 0.6294], ["H", "2i", 0.0424, 0.6442, 0.1528], ["H", "2i", 0.1227, 0.3898, 0.4893], ["H", "2i", 0.191, 0.3805, 0.7476], ["H", "2i", 0.271, 0.6751, 0.0015], ["H", "2i", 0.3092, 0.4647, 0.3215], ["H", "2i", 0.3511, 0.14, 0.978], ["H", "2i", 0.3832, 0.4606, 0.582], ["H", "2i", 0.4364, 0.4127, 0.9133], ["H", "2i", 0.4666, 0.0919, 0.694], ["H", "2i", 0.513, 0.2228, 0.23], ["Cl", "2i", 0.1637, 0.011, 0.879], ["Cl", "2i", 0.3232, 0.7737, 0.2052]], "relaxed_in": "r²SCAN+rVV10", "starting_structure": "a measured one from the Crystallography Open Database"}, "ground_state": {"method": "r²SCAN+rVV10", "program": "dft", "energy_above_hull_meV_per_atom": 208, "magnetic_order": "none"}, "notes_on_the_results": {"notes": ["Electrons, whose edge lies at a point near k = (0.23, 0.42, 0.45): 0.76 mₑ along [01−1], 37.6 at 17° from [110] and 76 at 15° from [1−10], with a harmonic mean of 2.22. Their density-of-states mass, with all bands and valleys, is 6.36 mₑ. At the edge's own wavevector, the next band lies 0.47 eV higher. Among the states within 0.1 eV of the edge, that vertical distance falls to about 0.25 eV.", "The remaining notes are on the crystal's structure and ground state.", "In our tests on crystals of molecules, so narrow a gap in r²SCAN+rVV10 was typically 25 to 40% narrower than HSE06's, which may itself be too narrow."], "on_the_method": {"known_error": "We have no test on crystals of molecules or on bands as narrow as its holes', whose masses depend strongly on the functional, and whose real carriers often hop as small polarons."}}, "run_times": {"this_property": ["r²SCAN+rVV10 single point with band energies, 6 runs (68 atoms, 18 k-points): from 16 s (bands at 1 k-point) to 1.9 min (bands at 320 k-points) on 16 vCPUs (Intel Xeon), summing to 8.0 min.", "BoltzTraP2, band interpolation and Boltzmann transport (68 atoms, 4 bands, 567 irreducible k-points): 5 s on 4 vCPUs (AMD EPYC).", "Together these used 2.1 vCPU-hours."]}}